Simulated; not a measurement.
{"series": "the Si 2p line of Si that is bonded to two Si, one N and one O at an interface, from that of the Si there, by the stack", "what_changes": "the stack, and the atom's own place and strain", "about": "These values are gathered from the members' own records, and the series may have further members that aren't given here. A pair of members is compared in the methods that have both. The methods disagree on it if two put it in opposite orders, each by more than any stated margin, and it's otherwise too close to tell if one is within that margin. Signs are counted likewise. A percentage is null where the mean size is within the margin. Agreement between methods doesn't show that they're right.", "quantities": [{"quantity": "its shift, in eV", "methods_and_checks": ["XPS binding energies by ΔSCF in VASP 6.6.1, with plane waves to 420 eV and PAW potentials, in the screened hybrid HSE06, the meta-GGA r²SCAN and the GGA PBEsol, each self-consistent. A binding energy is the total energy with one core electron taken from one atom, less the ground state's, with the atoms held. The valence electrons relax about the hole. The hole is spherical and has no spin, and the other core electrons are frozen, so there are no multiplets, spin–orbit splittings, satellites or widths. The structures were relaxed beforehand in our DFT code's HSE06. The runs have the one k-point (¼, ¼, ¼). The electron leaves the cell, and the hole's periodic images are removed by this study's own solution of Komsa and Pasquarello's model, with the layers' calculated optical permittivities. That leaves a lone hole at its nearest interface, with the thick layer on each side going on for ever, and with any layer of under 8.5 Å between them as it is. No layer has free carriers. Each binding energy is calculated as a difference from the same line in a gas, and put on an absolute scale by the measured Si 2p at 107.3 eV in SiH₄ (as given in Ozaki, arXiv:1607.05544, 2016). A shift uses no measured value. The valence edge of Si is its bulk's, at the layer's middle in the clean stack, in each functional's own bands, and a crystal's includes spin–orbit coupling. Its distance from this cell's last filled level is our DFT code's, with r²SCAN's for PBEsol. A measurement from the Fermi level is higher by that level's height over the edge. Against measurements, this study's HSE06 values (r²SCAN's at metals) were off on average by 0.32 eV (28.4%) in 55 shifts of atoms at interfaces or defects (with the right sign in 50 of the 51 of 0.3 eV or more), 0.33 eV (12.1%) in 16 shifts between layers (with the right sign in 16 of the 16 of 0.3 eV or more) and 0.42 eV (42% of a typical shift of 1 eV) in 38 lines counted from another element's or from a metal's Fermi level. Our marks are 25% with nine right signs in ten for each of the first two groups, and 0.5 eV for the third. By those, the first misses. Without GeO₂'s values, whose miss led us to change Ge's PAW file, the first group was 0.29 eV (26.6%) off, and the first misses. 49 more measured values have no calculated one. A measured peak's assignment to a bonding is itself often inferred, and some were measured on another shell, as Ga's and Ge's 3d. Of the shifts in the first two groups, Si's 36 were 0.20 eV (10.8%) off. As a test of the frozen core, HSE06's shifts between gas molecules were set against all-electron ΔSCF in PySCF: Si 2p was, on average over 5 shifts, 0.26 eV (12%) too large. Each value is one atom's, in one small model, and atoms of one bonding differ by a few tenths of an eV in a glass. The core is frozen but for the hole."], "members": [{"member": "Si109 in a stack of Si₂N₂O on Si(001), 0.8 Å into the Si from interface 1", "HSE06": 1.97, "r²SCAN": 1.98, "PBEsol": 1.78}, {"member": "Si113 in a stack of Si₄O₅N₂ on Si(001), 0.7 Å into the Si from interface 1", "HSE06": 1.86, "r²SCAN": 1.89, "PBEsol": 1.67}, {"member": "Si3 in a stack of nitrided SiO₂ on Si(001), 0.4 Å into the Si from interface 2", "HSE06": 1.8, "r²SCAN": 1.83, "PBEsol": 1.63}], "agreement": {"margin": 0.1, "all methods": {"on_each_member's_sign": {"agree": 3, "disagree": 0}, "on_each_pair's_order": {"agree": 1, "disagree": 0, "too_close_to_tell": 2}}, "r²SCAN against HSE06": {"on_each_member's_sign": {"agree": 3, "disagree": 0}, "on_each_pair's_order": {"agree": 1, "disagree": 0, "too_close_to_tell": 2}, "mean_difference": 0.0233, "mean_absolute_difference_as_percent_of_the_mean_size": 1.2, "mean_absolute_difference_in_changes_between_members_as_percent_of_their_mean_size": 11.8}, "PBEsol against HSE06": {"on_each_member's_sign": {"agree": 3, "disagree": 0}, "on_each_pair's_order": {"agree": 2, "disagree": 0, "too_close_to_tell": 1}, "mean_difference": -0.183, "mean_absolute_difference_as_percent_of_the_mean_size": 9.8, "mean_absolute_difference_in_changes_between_members_as_percent_of_their_mean_size": 11.8}}}]}